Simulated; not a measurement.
{"formula": "Ca5Ga2", "space_group": "Ibam", "property": "optical response and colour of a metal", "method": {"name": "r²SCAN", "program": "dft", "known_error": "In our tests on 21 metals, its reflectance near 633 nm missed the measured one by 4 percentage points in the median, but by 19 to 28 in copper, TiN and AuAl₂, and in an earlier test by 38 in VN."}, "notes": ["The spectrum is that of independent particles, without local fields or spin–orbit coupling. The free electrons' damping isn't calculated, but taken as 0.1 eV. The transitions between bands are smeared by 0.1 eV, and their lifetimes, which would smooth peaks and dips, are left out.", "A reflectance is a flat surface's at normal incidence, and the colour is that of its mirror reflection in daylight. They and ε are means over polarisations. The film is free-standing and has that mean ε, and the sunlight is AM1.5G. The sphere is far smaller than the wavelength, and a value for a range is a mean over photon energy."], "caution": "Some of these results are doubtful; see the notes after them.", "values": {"unscreened_plasma_energy_of_free_electrons_eV": null, "polarisation_of_plasmon_and_onset": "none, as they are those of the mean ε", "lowest_plasmon_eV": null, "interband_onset_eV": null, "reflectance_percent": {"450 nm": 58, "550 nm": 58, "633 nm": 58, "650 nm": 58}, "permittivity_at_633_nm": {"ε1": -5.2, "ε2": 18}, "interband_ε2": {"0.5 eV": 28, "0.75 eV": 32, "1 eV": 31, "1.25 eV": 28, "1.5 eV": 30, "2 eV": 17, "3 eV": 6.6, "5 eV": 3.2}, "plasmonic_quality_−ε1/ε2_at_633_nm": 0.29, "colour_CIELAB": {"L*": 81, "a*": 0, "b*": 0, "C*": 0}, "sunlight_absorbed_by_an_opaque_piece_percent": 43, "daylight_through_a_10_nm_film_percent": 29, "width_of_hyperbolic_range_eV": 0.0, "absorption_of_a_small_sphere_in_water_um2_per_um3": {"400 to 700 nm": 23, "700 to 1350 nm": 5.0}, "mean_interband_ε2_from_800_to_2500_nm": 30}, "structure": {"cell": {"a": 7.597, "b": 15.709, "c": 7.069}, "sites": [["Ca", "4a", 0, 0, 0.25], ["Ca", "8g", 0, 0.2309, 0.25], ["Ca", "8j", 0.1434, 0.4174, 0], ["Ga", "8j", 0.2508, 0.6218, 0]], "relaxed_in": "r²SCAN", "starting_structure": "a calculated one from the Alexandria database"}, "ground_state": {"method": "r²SCAN", "program": "dft", "energy_above_hull_meV_per_atom": 28, "magnetic_order": "none"}, "notes_on_the_results": {"notes": ["In this method it is a semimetal, whose few free carriers depend on how the Fermi level is smeared. Their plasma energy comes out about 1.2 eV (1.3 along a, 0.8 along b and 1.3 along c), which is too rough to count as a value, and the plasmon gets none either.", "Up to 8 eV, the mean ε₂ of the transitions between bands has a local peak of 33 at 0.8 eV. It is already over 1 at 0.3 eV, the lowest energy that is looked at, so no onset is given.", "At 633 nm, by axis, ε is −7.5 + 23i along a, −11 + 16i along b and 3.1 + 14i along c. Depending on the polarisation, it reflects 63% along a, 67% along b and 45% along c, a contrast of 22 points.", "The absorption of a small sphere of it in water has no strong, clear peak between 0.5 and 5 eV, but rises to 99 μm² per μm³ by 5 eV. The sphere's plasmon needs ε₁ near −3.5 and a small ε₂.", "From 1.57 eV to 2.30 eV, ε₁ is negative for one polarisation and positive for another, and that is the widest of several such stretches. But to count as hyperbolic it has to be larger in size than ε₂ in both, and no such range is 0.05 eV wide. Within that stretch it comes nearest at 1.72 eV, where ε is −4.5 + 31i along a, −15 + 32i along b and 3.8 + 13i along c."]}, "run_times": {"this_property": ["r²SCAN single point with independent-particle optics (14 atoms, 147 k-points, 241 bands, k·p interpolation between the k-points): 4.0 min on 4 vCPUs (AMD EPYC)."]}}